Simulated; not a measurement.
{"formula": "MnCo3Sb12", "space_group": "R-3", "property": "orbital make-up of the electronic states", "method": {"name": "r²SCAN, with Löwdin's projections of the states", "program": "our DFT code", "known_error": "In our tests on 61 crystals, our DFT code and VASP agreed within 0.05 eV on a centre and 1 point on a share nine times in ten, but another choice of orbitals often changes a share by 10 to 60% of itself, and typically moves a centre by 0.1 eV, or by 0.3 for an early metal's d and 0.7 for a metal's p."}, "notes": ["Our DFT code projects the states on free atoms' orbitals, made orthogonal by Löwdin's method, and our own script averages over energy, so counts and shares are approximate.", "A shell's centre is the mean energy of the middle 80% of its filled states, over all its element's atoms, and its marks are the means around their 10% and 90% points. Its count includes its share of the bonds, so a formally empty shell has one too.", "Energies are from the Fermi level, and states are counted down to −12 eV, or −17 for Sb 5s and Sb 5p. A shell may have gaps between its marks, so its centre is a mean and needn't be a level. Weight in a distant band can pull a mark far out, and the centre too.", "Densities of states are of both spins, and are converged to about 5%, except beside narrow peaks and in dips. Those at the Fermi level are averaged over about 0.1 eV, so beside a steep edge they take in its tail.", "The rest of the states lies in shells that aren't named, such as most elements' outer s, or in no orbital, as between the atoms. Most metals' empty p shells aren't projected on, so their neighbours' counts and shares take in part of that weight.", "These states are calculated without spin–orbit coupling, which would split Sb 5p.", "The remaining notes are on the crystal's structure and ground state.", "r²SCAN puts the magnetic metals Cr, Fe and Co too low in energy beside many of their compounds, so one that has been made can seem unstable, most of all where that element is among its competing phases.", "r²SCAN can give a metal moments that are too large, or that the real one lacks, and can choose the wrong order."], "values": {"filled_shells": {"Mn 3d": {"electrons_per_atom": 5.7, "centre_eV": -3.08, "lower_mark_eV": -4.5, "upper_mark_eV": -1.3}, "Co 3d": {"electrons_per_atom": 8.0, "centre_eV": -2.01, "lower_mark_eV": -3.6, "upper_mark_eV": -1.2}, "Sb 5s": {"electrons_per_atom": 1.7, "centre_eV": -9.6, "lower_mark_eV": -12.0, "upper_mark_eV": -5.3}, "Sb 5p": {"electrons_per_atom": 3.3, "centre_eV": -3.38, "lower_mark_eV": -7.6, "upper_mark_eV": -1.2}}, "states_at_the_fermi_level_per_eV_per_atom": 0.18, "mean_states_per_eV_per_atom_in_ranges_from_the_fermi_level": {"−1.5 to 0 eV": 0.58, "−0.3 to 0 eV": 0.18, "0 to 0.3 eV": 0.27, "0 to 1.5 eV": 0.53}, "shares_at_the_fermi_level_percent": {"Sb 5p": 38, "Mn 3d": 26, "Co 3d": 23, "Sb 5s": 9, "the rest": 5}, "states_at_the_fermi_level_per_eV_per_atom_of_its_element": {"Mn 3d": 0.74, "Co 3d": 0.22, "Sb 5s": 0.021, "Sb 5p": 0.089}}, "structure": {"cell": {"a": 12.988, "c": 7.876}, "sites": [["Mn", "3a", 0, 0, 0], ["Co", "9e", 0.5, 0, 0], ["Sb", "18f", 0.0063, 0.1765, 0.8258], ["Sb", "18f", 0.0577, 0.7837, 0.6165]], "relaxed_in": "r²SCAN", "starting_structure": "a guess, made by putting other elements into another crystal's structure, and relaxing or resizing it with learned potentials"}, "ground_state": {"method": "r²SCAN", "program": "our DFT code", "energy_above_hull_meV_per_atom": 29, "magnetic_order": "ferrimagnetic"}, "notes_on_the_results": {"notes": ["Within 1.5 eV of the Fermi level the density of states, per eV and atom and averaged over about 0.1 eV, is highest (1.47) at the lower end of that range. Within 1.5 eV of the Fermi level it is lowest (0.020) at −0.55 eV."]}, "run_times": {"this_property": ["Our DFT code, r²SCAN single point with density of states (16 atoms, 6×6×6 k-mesh, 10×10×10 k-mesh for the density of states, spin-polarised): 2.7 min on 16 vCPUs (AMD EPYC)."]}}